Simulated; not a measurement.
{"formula": "Li4Mn3Cr(PO4)4", "space_group": "Pm", "property": "band gap", "method": {"name": "HSE06, without phonons or spin–orbit coupling", "program": "dft", "known_error": "In our tests on 44 magnetic insulators of 3d metals, HSE06 missed the measured gap, mostly an edge of absorption, by 0.7 eV on average, and was usually too wide."}, "notes": ["Excitations within a partly filled d shell can absorb light far below this gap.", "Coordinates of k are in the reciprocal axes of the conventional cell.", "The remaining notes are on the crystal's structure and ground state.", "r²SCAN+U can choose the wrong magnetic order, or give one to a crystal that really has none."], "caution": "The crystal's structure or ground state is in some doubt; see the notes after the results.", "structure": {"cell": {"a": 4.724, "b": 6.161, "c": 10.33, "beta": 90.9}, "sites": [["Li", "2c", 0, 0.2471, 0], ["Li", "2c", 0.4851, 0.2469, 0.4949], ["Mn", "1a", 0.0257, 0, 0.7164], ["Mn", "1a", 0.4584, 0, 0.2151], ["Mn", "1b", 0.5226, 0.5, 0.7783], ["Cr", "1b", 0.9358, 0.5, 0.2819], ["P", "1a", 0.5887, 0, 0.9063], ["P", "1a", 0.9013, 0, 0.4066], ["P", "1b", 0.0738, 0.5, 0.5859], ["P", "1b", 0.4009, 0.5, 0.093], ["O", "1a", 0.2242, 0, 0.4056], ["O", "1a", 0.2654, 0, 0.9025], ["O", "1a", 0.7147, 0, 0.0448], ["O", "1a", 0.7769, 0, 0.5439], ["O", "1b", 0.1842, 0.5, 0.4454], ["O", "1b", 0.2866, 0.5, 0.9521], ["O", "1b", 0.7259, 0.5, 0.1023], ["O", "1b", 0.7514, 0.5, 0.591], ["O", "2c", 0.2116, 0.301, 0.6546], ["O", "2c", 0.2703, 0.2981, 0.1586], ["O", "2c", 0.7179, 0.1999, 0.8365], ["O", "2c", 0.7684, 0.198, 0.3354]], "relaxed_in": "r²SCAN+U (U = 1.7 eV on Mn and 1 eV on Cr)", "starting_structure": "a calculated one from the Materials Project"}, "values": {"band_gap_eV": 3.73, "gap_type": "direct", "valence_top_at": "Γ", "conduction_bottom_at": "Γ", "least_direct_gap_eV": 3.73, "sizes_of_the_largest_moments_within_atomic_spheres_μB": {"Mn": 4.25, "Cr": 3.17}}, "ground_state": {"method": "r²SCAN+U", "program": "dft", "energy_above_hull_meV_per_atom": 12, "band_gap_eV": 1.9, "magnetic_order": "ferrimagnetic", "kind_of_order_is_decided_in_this_method": false}, "notes_on_the_results": {"notes": ["Both edges belong to the minority spin.", "The valence bands are as high at the zone-boundary point k = (0, 0, 0.5), to within 0.01 eV.", "The conduction bands are as low at the zone-boundary point k = (0.5, 0, −0.5), to within 0.01 eV.", "The remaining notes are on the crystal's structure and ground state.", "The magnetic order is undecided, since the lowest states are too close to rank with confidence."]}, "run_times": {"this_property": ["HSE06 single point with band energies (28 atoms, 30 k-points, bands at 7 k-points, spin-polarised): 2.4 min on 16 vCPUs (Intel Xeon)."]}}